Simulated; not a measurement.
{"formula": "CuSO4·H2O", "space_group": "P-1", "property": "Bader charges", "method": {"name": "r²SCAN+U+rVV10 (U = 3 eV on Cu), with Bader's analysis of the density", "program": "our DFT code", "known_error": "In our tests on over 100 crystals, our DFT code's and VASP's mean charges of an element differed by 0.01 e in the median, and by about 0.3 e at most, in perchlorates, where our DFT code's match a calculation with all the electrons."}, "notes": ["Sites are numbered by element in the order of the structure's list, and are given only where an element's atoms differ by 0.05 e or more.", "A Bader charge is not an oxidation state: in a salt it's usually smaller, and in an alloy it also counts how the atoms share the space.", "Our own script averages the atoms' charges, and gives any maximum of the density on a bond between two like atoms of a non-metal or metalloid to those atoms.", "The remaining notes are on the crystal's structure and ground state.", "In our tests on ten oxides and oxychlorides of divalent Cu, the gap in r²SCAN with a U missed measured ones by 0.4 eV on average, and was from 1.0 too narrow to 0.4 too wide.", "r²SCAN+U+rVV10 can choose the wrong magnetic order, or give one to a crystal that really has none."], "values": {"mean_charges_e": {"Cu": 1.36, "H": 0.65, "S": 4.09, "O": -1.35}, "charges_of_unlike_sites_e": {"O1": -1.21, "O2": -1.38, "O3": -1.41, "O4": -1.37, "O5": -1.38}, "mean_basin_volumes_Å3": {"Cu": 9.3, "H": 1.5, "S": 3.4, "O": 14.0}}, "structure": {"cell": {"a": 4.996, "b": 5.151, "c": 7.522, "alpha": 109.89, "beta": 107.7, "gamma": 90.97}, "sites": [["Cu", "1a", 0, 0, 0], ["Cu", "1f", 0.5, 0, 0.5], ["H", "2i", -0.0148, 0.7948, 0.3199], ["H", "2i", 0.1801, 0.6308, 0.207], ["S", "2i", 0.3884, 0.6753, 0.7586], ["O", "2i", 0.1414, 0.822, 0.2719], ["O", "2i", 0.2587, 0.7338, 0.9182], ["O", "2i", 0.2787, 0.3962, 0.6084], ["O", "2i", 0.2975, 0.3162, 0.15], ["O", "2i", 0.3339, 0.8961, 0.6726]], "relaxed_in": "r²SCAN+U+rVV10 (U = 3 eV on Cu)", "starting_structure": "a calculated one from the Alexandria database"}, "ground_state": {"method": "r²SCAN+U+rVV10", "program": "our DFT code", "energy_above_hull_meV_per_atom": 0, "magnetic_order": "antiferromagnetic"}, "run_times": {"this_property": ["Our DFT code, r²SCAN+U+rVV10 single point with Bader charges (36 atoms, 120 k-points, spin-polarised): 2.7 min on 16 vCPUs (Intel Xeon)."]}}